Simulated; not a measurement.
{"formula": "Zr2Ir5AlB2", "space_group": "P4/mbm", "property": "orbital make-up of the electronic states", "method": {"name": "r²SCAN, with Löwdin's projections of the states", "program": "our DFT code", "known_error": "In our tests on 61 crystals, our DFT code and VASP agreed within 0.05 eV on a centre and 1 point on a share nine times in ten, but another choice of orbitals often changes a share by 10 to 60% of itself, and typically moves a centre by 0.1 eV, or by 0.3 for an early metal's d and 0.7 for a metal's p."}, "notes": ["Our DFT code projects the states on free atoms' orbitals, made orthogonal by Löwdin's method, and our own script averages over energy, so counts and shares are approximate.", "A shell's centre is the mean energy of the middle 80% of its filled states, over all its element's atoms, and its marks are the means around their 10% and 90% points. Its count includes its share of the bonds, so a formally empty shell has one too.", "Energies are from the Fermi level, and states are counted down to −12 eV, or −17 for Zr 4d, Al 3p and B 2p. A shell may have gaps between its marks, so its centre is a mean and needn't be a level. Weight in a distant band can pull a mark far out, and the centre too.", "Densities of states are of both spins, and are converged to about 5%, except beside narrow peaks and in dips. Those at the Fermi level are averaged over about 0.1 eV, so beside a steep edge they take in its tail.", "The rest of the states lies in shells that aren't named, such as most elements' outer s, or in no orbital, as between the atoms. Most metals' empty p shells aren't projected on, so their neighbours' counts and shares take in part of that weight.", "These states are calculated without spin–orbit coupling, which would split Ir 5d."], "structure": {"cell": {"a": 9.231, "c": 3.217}, "sites": [["Zr", "4g", 0.1766, 0.6766, 0], ["Ir", "2c", 0, 0.5, 0.5], ["Ir", "8j", 0.07, 0.2162, 0.5], ["Al", "2a", 0, 0, 0], ["B", "4g", 0.3775, 0.8775, 0]], "relaxed_in": "r²SCAN", "starting_structure": "a calculated one from the Alexandria database"}, "values": {"filled_shells": {"Zr 4d": {"electrons_per_atom": 2.9, "centre_eV": -3.94, "lower_mark_eV": -7.4, "upper_mark_eV": -1.1}, "Ir 5d": {"electrons_per_atom": 7.9, "centre_eV": -4.07, "lower_mark_eV": -6.8, "upper_mark_eV": -1.8}, "Al 3p": {"electrons_per_atom": 2.3, "centre_eV": -4.58, "lower_mark_eV": -8.0, "upper_mark_eV": -1.8}, "B 2p": {"electrons_per_atom": 2.6, "centre_eV": -5.61, "lower_mark_eV": -8.2, "upper_mark_eV": -2.1}}, "states_at_the_fermi_level_per_eV_per_atom": 0.31, "mean_states_per_eV_per_atom_in_ranges_from_the_fermi_level": {"−1.5 to 0 eV": 0.28, "−0.3 to 0 eV": 0.31, "0 to 0.3 eV": 0.35, "0 to 1.5 eV": 0.65}, "shares_at_the_fermi_level_percent": {"Ir 5d": 45, "Zr 4d": 30, "B 2p": 7, "Al 3p": 3, "the rest": 15}, "states_at_the_fermi_level_per_eV_per_atom_of_its_element": {"Zr 4d": 0.47, "Ir 5d": 0.28, "Al 3p": 0.084, "B 2p": 0.1}}, "ground_state": {"method": "r²SCAN", "program": "our DFT code", "energy_above_hull_meV_per_atom": 53, "magnetic_order": "none"}, "notes_on_the_results": {"notes": ["Within 1.5 eV of the Fermi level the density of states, per eV and atom and averaged over about 0.1 eV, is highest (1.03) at +1.20 eV. Within 1.5 eV of the Fermi level it is lowest (0.16) at −0.70 eV."]}, "run_times": {"this_property": ["Our DFT code, r²SCAN single point with density of states (20 atoms, 176 k-points, 980-point k-mesh for the density of states): 49 s on 16 vCPUs (Intel Xeon)."]}}